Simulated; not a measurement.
{"formula": "BaGa4O7", "space_group": "Pmn2_1", "property": "spontaneous polarisation and its reversal", "method": {"name": "r²SCAN, by the Berry phase along a path from a relaxed non-polar structure, at 0 K", "program": "The DFT code, with our own scripts for that structure, the path, the branch and the barrier", "known_error": "In our tests on 22 ferroelectric phases, the polarisation at 0 K was typically 28% from the one measured at finite temperature and usually too high, by half or more in all five with barriers under 5 meV per atom. At worst it was 6.6 times the measured one in SrBi₂Ta₂O₉ and 3.5 times in Sn₂P₂S₆, or 1.9 and 2.3 times other published values, which we took up only after seeing those misses. No measurement tests the barrier or the field."}, "notes": ["The polarisation is the change from the reference, a non-polar structure halfway to the reversed crystal, on the one branch that the Berry phase follows over 7 points of a path from there to the crystal, which are interpolated and not relaxed. It is the charge that this route carries, and one that moves other atoms, or turns whole molecules, can give another size or the opposite sign.", "The reference was relaxed with its symmetry held, and is given with its own axes, origin and order of sites.", "The shifts of the crystal's sites run from the reference to the crystal, and are measured from the mean of the O atoms.", "The ideal field comes from the path's steepest slope of the energy against the polarisation, with the whole crystal turning over at once. Real crystals switch at far lower fields, by moving the walls between domains, if they don't break down first.", "Of six far references that were found, DFT was given only the two that a learned potential, PET-OMat, chose after relaxing each itself. No value here is the potential's.", "References were sought only in the crystal's primitive cell. An antipolar order that needs a larger cell wasn't tried, and could lie far lower, even below the crystal.", "The remaining notes are on the crystal's structure and ground state.", "The gap in r²SCAN is typically 20 to 30% too narrow, by our tests."], "caution": "Some of these results are doubtful; see the notes after them.", "values": {"spontaneous_polarisation_μC_per_cm2": 78.5, "switching_barrier_upper_bound_meV_per_atom": 39.1, "polar_well_depth_upper_bound_meV_per_atom": 22.6, "ideal_switching_field_upper_bound_MV_per_cm": 20.4, "its_components_along_the_axes_μC_per_cm2": {"c": 78.5}, "quanta_between_branches_μC_per_cm2": {"c": 23.3}, "shifts_along_the_polarisation_Å": {"Ba": 0.62, "Ga1": 0.6, "Ga2": 0.54, "O1": 0.02, "O2": -0.08, "O3": 0.17, "O4": -0.1}, "reference_band_gap_eV": 3.28, "reference_energy_above_the_crystal_meV_per_atom": 22.6, "reference_structure": {"space_group": "Pmmn", "origin_choice": 2, "cell": {"a": 4.014, "b": 13.844, "c": 5.582}, "sites": [["Ba", "2a", 0.25, 0.25, 0.1429], ["Ga", "4e", 0.25, 0.5117, 0.8091], ["Ga", "4e", 0.25, 0.6337, 0.3418], ["O", "2b", 0.25, 0.75, 0.1835], ["O", "4e", 0.25, 0.1125, 0.6907], ["O", "4e", 0.25, 0.5133, 0.1537], ["O", "4e", 0.25, 0.6316, 0.675]]}}, "structure": {"cell": {"a": 13.109, "b": 5.237, "c": 4.985}, "sites": [["Ba", "2a", 0, 0.1772, 0], ["Ga", "4b", 0.1172, 0.6782, 0.4955], ["Ga", "4b", 0.249, 0.1871, 0.4841], ["O", "2a", 0, 0.8244, 0.3799], ["O", "4b", 0.1265, 0.7232, 0.8597], ["O", "4b", 0.1282, 0.3399, 0.4109], ["O", "4b", 0.2319, 0.8505, 0.3551]], "relaxed_in": "r²SCAN", "starting_structure": "a calculated one from the Alexandria database"}, "ground_state": {"method": "r²SCAN", "program": "dft", "energy_above_hull_meV_per_atom": 37, "magnetic_order": "none"}, "notes_on_the_results": {"notes": ["The path has a hump, 53% of the way from the crystal to the reference. It may be far smaller or absent on a better path, and another route could be easier. Without the hump, the barrier would be the reference's own height.", "The path has a gap at every point that was calculated.", "Another reference, in space group I4/mmm, lies 89.8 meV per atom above the crystal. Its unrelaxed path's barrier is 121 meV per atom. It gives the same polarisation.", "The search went on to far references, which take a large shear, or a shift of over 1.2 Å for some atom or 0.56 Å as a root mean square. Their paths' values are printed only for comparison, since a real crystal may well not switch by so long a route.", "A far one, in space group P2/c, lies 161 meV per atom above the crystal. Its unrelaxed path's barrier is 372 meV per atom, and it carries 38.1 μC/cm².", "A far one, in space group P2/c, lies 361 meV per atom above the crystal. Its unrelaxed path's barrier is 491 meV per atom, and it carries 43.5 μC/cm².", "The remaining notes are on the crystal's structure and ground state.", "The crystal lies 37 meV per atom above another structure of this formula, one built by analogy with a form of BaFe₄O₇, in space group P6_3/m."]}, "run_times": {"this_property": ["r²SCAN relaxation, 7 runs (24 atoms): from 7 s (24 k-points, 2 steps) to 20 s (32 k-points, 11 steps) on 16 vCPUs, summing to 98 s.", "r²SCAN relaxation (24 atoms, 32 k-points, 2 steps): 19 s on 4 vCPUs (AMD EPYC).", "r²SCAN single point, 3 runs: from 11 s (12 atoms, 400 k-points) to 26 s (24 atoms, 120 k-points) on 4 vCPUs (AMD EPYC), summing to 55 s.", "r²SCAN single point, 2 runs (24 atoms): 11 s (100 k-points) and 11 s (120 k-points) on 16 vCPUs (AMD EPYC).", "r²SCAN single point with band energies, 5 runs (24 atoms): from 10 s (24 k-points, bands at 19 k-points) to 14 s (24 k-points, bands at 75 k-points) on 16 vCPUs (AMD EPYC), summing to 58 s.", "r²SCAN single point with band energies, 8 runs: from 7 s (12 atoms, 64 k-points, bands at 7 k-points) to 23 s (24 atoms, 32 k-points, bands at 15 k-points) on 4 vCPUs (AMD EPYC), summing to 2.1 min.", "r²SCAN single point with Berry-phase polarisation, 26 runs (24 atoms): from 60 s to 2.5 min (both of those: 72 k-points) on 4 vCPUs (AMD EPYC), summing to 51 min.", "r²SCAN single point with Berry-phase polarisation, 11 runs (24 atoms, 126 k-points): 68 s to 2.3 min each on 16 vCPUs (AMD EPYC), summing to 17 min.", "The learned potential PET-OMat, screening of polarisation-switching paths (24 atoms, 6 paths): 61 s on 4 vCPUs (AMD EPYC).", "Together these used 9.1 vCPU-hours."]}}